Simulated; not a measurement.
{"material": "amorphous Hf₀.₉Dy₀.₁O₁.₉₅ on InP", "family": "amorphous insulators on silicon, germanium and other cubic channels", "design": {"channel": "InP", "host": "Hf", "guest": "Dy", "share": 0.1, "nitrogen": 0}, "what": "one periodic stack of amorphous Hf₀.₉Dy₀.₁O₁.₉₅ and InP(001), with two interfaces", "formula": "Dy4Hf40In48O98P40", "method": "A stack is periodic, with two abrupt interfaces on InP(001), and has no native oxide, interlayer, hydrogen or fixed charge. Both of the channel's faces end in In. The insulator has just enough extra anions to take the electrons of the faces' cut bonds. The insulator was melted and quenched between the faces by the learned potential PET-MAD, with every mass set to 25 u, under restraints that keep the channel whole, its back bonds free of anions, the anions apart and the film unpolarised. Then r²SCAN relaxed it for up to about eight steps at one k-point, with the channel's inner planes held, and lined up the two sides by the potentials at their atoms. The insulator's edges are medians over 6 cells of the glass alone, which PET-MAD quenched and r²SCAN relaxed. They are from PBE0 with 1/ε∞ of exact exchange, in one snapshot of PET-MAD's zero-point and 300 K vibrations. The channel's edges are HSE06's at r²SCAN's lattice, with the valence edge raised as spin–orbit coupling raises r²SCAN's. The code is our DFT code, but for the channel's lattice and spin–orbit shift and the glass's ε∞, which are VASP's.", "check_against_measurements": {"summary": "This method failed its check, against internal photoemission from one group on 12 channels and photoemission from seven groups on silicon. Between channels, a change in the insulator's conduction edge over the channel's valence edge was 0.68 eV off (root mean square), where 0.5 was allowed and predicting no change gives 0.70. A change of insulator was 0.69 eV off for electrons, against 0.64, and 0.87 for holes, against 0.92. Without silica, both were about twice as far off as predicting no change. Against internal photoemission, the conduction edges of insulators other than silica lay 0.5 eV too low on silicon, on average, and 0.5 eV too high on germanium. Barriers for holes were 0.7 eV too high on average, and Al₂O₃'s and HfO₂'s on silicon 0.9 to 2.3 eV too high. Nine of the alloy channels weren't compared, SiGe among them. The channel's gap, which the barrier for electrons subtracts, is unchecked, as are the density, the permittivity and the bonds.", "properties": {}}, "known_limit": "Where our DFT code holds a lanthanide's 4f shell in the core, it uses pslibrary's PAW files with an added f projector. That projector was set by agreement with VASP, so a repeat in VASP isn't wholly independent.", "caveats": ["The potential feels no long-range field, and it sets where the ions near the interface end up, and so the interface's dipole. Melting eight pairs again in r²SCAN moved their mean barriers by up to 0.7 eV, and the standard errors leave that out.", "A stack has a gap if r²SCAN gives it over 0.3 eV at its one k-point. The others are averaged in, and the mean is unsound if they are the majority.", "The learned potential treated Dy as Y. DFT has Dy with its 4f shell in the core, so the edges leave out any 4f levels.", "By our own rule, a cell is partly crystallised if its cations' strongest Bragg peak is over half a perfect crystal's. Glassy ones have 0.15 to 0.4 of it, and some lie between.", "The hybrid's gaps of these glasses can miss those of real films by about 2 eV either way. Silica's is 9.9 eV against a measured 8.9 (Afanas'ev and Stesmans, 2000)."], "this_stack": {"electron_barrier_ev": 2.298, "hole_barrier_ev": 2.393, "r2scan_gap_at_one_k_point_ev": 1.696}, "mean_of_all_stacks": {"electron_barrier_ev": 2.571, "hole_barrier_ev": 2.119, "percent_with_a_gap": 100.0}, "partly_crystallised": false, "strongest_bragg_peak_of_the_cations": 0.239, "mean_atom_of_the_channel_faces": {"bonds_to_insulator_anions": 2.312, "bonds_to_insulator_cations": 0.125, "bonds_along_the_face": 0.0, "share_with_under_four_bonds": 0.0}, "largest_force_left_ev_angstrom": 0.065, "quench_ps": 13.8, "structure_from_learned_potential": {"lattice_angstrom": [[11.81, 0.0, 0.0], [0.0, 11.81, 0.0], [0.0, 0.0, 30.716]], "sites_fractional": [["In", 0.9988, 0.9912, 0.4802], ["In", 0.2861, 0.3043, 0.4804], ["In", 0.0517, 0.4903, 0.4916], ["In", 0.2412, 0.7483, 0.4859], ["In", 0.5276, 0.0412, 0.4834], ["In", 0.7509, 0.2525, 0.4794], ["In", 0.5198, 0.5057, 0.48], ["In", 0.747, 0.7496, 0.4804], ["P", 0.1294, 0.376, 0.4294], ["P", 0.3789, 0.1396, 0.4369], ["P", 0.1375, 0.8805, 0.4334], ["P", 0.3755, 0.628, 0.4376], ["P", 0.6376, 0.3819, 0.4302], ["P", 0.8729, 0.1187, 0.4327], ["P", 0.6293, 0.8873, 0.4349], ["P", 0.8843, 0.6193, 0.4371], ["In", 0.9967, 0.2469, 0.3849], ["In", 0.2575, 0.0077, 0.3858], ["In", 0.0003, 0.7502, 0.3878], ["In", 0.2546, 0.5078, 0.384], ["In", 0.5053, 0.2557, 0.3847], ["In", 0.7518, 0.9988, 0.3831], ["In", 0.5022, 0.7553, 0.3874], ["In", 0.7621, 0.5111, 0.3843], ["P", 0.125, 0.125, 0.3364], ["P", 0.375, 0.375, 0.3364], ["P", 0.125, 0.625, 0.3364], ["P", 0.375, 0.875, 0.3364], ["P", 0.625, 0.125, 0.3364], ["P", 0.875, 0.375, 0.3364], ["P", 0.625, 0.625, 0.3364], ["P", 0.875, 0.875, 0.3364], ["In", 0.0, 0.0, 0.2884], ["In", 0.25, 0.25, 0.2884], ["In", 0.0, 0.5, 0.2884], ["In", 0.25, 0.75, 0.2884], ["In", 0.5, 0.0, 0.2884], ["In", 0.75, 0.25, 0.2884], ["In", 0.5, 0.5, 0.2884], ["In", 0.75, 0.75, 0.2884], ["P", 0.125, 0.375, 0.2403], ["P", 0.375, 0.125, 0.2403], ["P", 0.125, 0.875, 0.2403], ["P", 0.375, 0.625, 0.2403], ["P", 0.625, 0.375, 0.2403], ["P", 0.875, 0.125, 0.2403], ["P", 0.625, 0.875, 0.2403], ["P", 0.875, 0.625, 0.2403], ["In", 0.0, 0.25, 0.1922], ["In", 0.25, 0.0, 0.1922], ["In", 0.0, 0.75, 0.1922], ["In", 0.25, 0.5, 0.1922], ["In", 0.5, 0.25, 0.1922], ["In", 0.75, 0.0, 0.1922], ["In", 0.5, 0.75, 0.1922], ["In", 0.75, 0.5, 0.1922], ["P", 0.125, 0.125, 0.1442], ["P", 0.375, 0.375, 0.1442], ["P", 0.125, 0.625, 0.1442], ["P", 0.375, 0.875, 0.1442], ["P", 0.625, 0.125, 0.1442], ["P", 0.875, 0.375, 0.1442], ["P", 0.625, 0.625, 0.1442], ["P", 0.875, 0.875, 0.1442], ["In", 0.9987, 0.9956, 0.0945], ["In", 0.2513, 0.2482, 0.0978], ["In", 0.9996, 0.5012, 0.0939], ["In", 0.2496, 0.7509, 0.0962], ["In", 0.5034, 0.9957, 0.0953], ["In", 0.7586, 0.2413, 0.0981], ["In", 0.5042, 0.5008, 0.0979], ["In", 0.754, 0.747, 0.0906], ["P", 0.1246, 0.3651, 0.0477], ["P", 0.3788, 0.1289, 0.0494], ["P", 0.1292, 0.8753, 0.0456], ["P", 0.3771, 0.6206, 0.0509], ["P", 0.6387, 0.3771, 0.0551], ["P", 0.8641, 0.1114, 0.0466], ["P", 0.6222, 0.8758, 0.041], ["P", 0.8843, 0.6206, 0.0379], ["In", 0.9885, 0.2443, 0.0027], ["In", 0.2339, 0.0289, 0.9999], ["In", 0.0501, 0.7249, 0.9924], ["In", 0.2774, 0.4692, 0.0049], ["In", 0.5178, 0.2535, 0.0085], ["In", 0.708, 0.0311, 0.9893], ["In", 0.4606, 0.7681, 0.0007], ["In", 0.7661, 0.4636, 0.9978], ["O", 0.9912, 0.4634, 0.7954], ["Hf", 0.4342, 0.5792, 0.6413], ["O", 0.3553, 0.8993, 0.978], ["O", 0.1186, 0.5366, 0.6039], ["Hf", 0.0965, 0.5978, 0.8142], ["O", 0.2499, 0.9782, 0.8055], ["Hf", 0.9252, 0.7746, 0.9029], ["Hf", 0.4832, 0.4257, 0.918], ["Hf", 0.9566, 0.4451, 0.5994], ["O", 0.3551, 0.7474, 0.6364], ["O", 0.1814, 0.1065, 0.6352], ["O", 0.5514, 0.4762, 0.6759], ["O", 0.6111, 0.1833, 0.5167], ["O", 0.3183, 0.1105, 0.9427], ["Hf", 0.403, 0.6717, 0.8756], ["O", 0.1566, 0.2727, 0.8454], ["Hf", 0.5024, 0.3132, 0.6628], ["O", 0.0163, 0.6509, 0.9295], ["O", 0.6471, 0.1913, 0.9674], ["Dy", 0.7755, 0.1962, 0.65], ["O", 0.1809, 0.5992, 0.9769], ["O", 0.6826, 0.8253, 0.7611], ["O", 0.0618, 0.4782, 0.8683], ["O", 0.5558, 0.1405, 0.7877], ["Hf", 0.3487, 0.0893, 0.6267], ["O", 0.5828, 0.9239, 0.823], ["Hf", 0.4141, 0.9755, 0.9236], ["Hf", 0.4397, 0.8596, 0.6817], ["Hf", 0.4028, 0.9097, 0.8231], ["O", 0.3635, 0.8456, 0.8843], ["O", 0.8537, 0.3261, 0.9674], ["Hf", 0.6873, 0.2467, 0.7637], ["Hf", 0.8571, 0.6044, 0.6734], ["O", 0.4361, 0.9407, 0.7573], ["Hf", 0.6008, 0.9854, 0.7621], ["Hf", 0.5279, 0.2898, 0.5581], ["O", 0.0199, 0.0076, 0.7849], ["O", 0.6023, 0.2413, 0.6192], ["O", 0.4209, 0.381, 0.9775], ["O", 0.8435, 0.254, 0.7202], ["O", 0.3911, 0.1909, 0.5777], ["O", 0.5583, 0.6562, 0.6027], ["O", 0.974, 0.4685, 0.665], ["Hf", 0.9182, 0.4114, 0.7393], ["O", 0.6304, 0.4285, 0.5542], ["O", 0.2042, 0.3704, 0.6548], ["Hf", 0.9658, 0.8529, 0.8088], ["O", 0.9693, 0.9291, 0.8692], ["O", 0.0472, 0.0819, 0.5333], ["O", 0.4472, 0.9451, 0.6218], ["Hf", 0.2401, 0.4162, 0.5897], ["O", 0.8241, 0.3739, 0.8727], ["Hf", 0.9643, 0.2006, 0.5642], ["Dy", 0.0157, 0.9966, 0.6443], ["O", 0.6068, 0.9294, 0.6959], ["O", 0.7568, 0.083, 0.7655], ["Hf", 0.1651, 0.5399, 0.9144], ["O", 0.2779, 0.7779, 0.5516], ["O", 0.7963, 0.369, 0.7892], ["Dy", 0.698, 0.9527, 0.884], ["O", 0.857, 0.3114, 0.6095], ["O", 0.766, 0.7812, 0.9284], ["O", 0.0999, 0.6586, 0.5074], ["Hf", 0.9213, 0.1054, 0.7418], ["O", 0.3341, 0.9964, 0.6868], ["O", 0.0227, 0.1448, 0.6903], ["O", 0.7765, 0.4909, 0.7129], ["O", 0.6862, 0.5832, 0.7876], ["O", 0.8188, 0.0571, 0.9333], ["O", 0.1363, 0.6772, 0.6698], ["Hf", 0.963, 0.719, 0.5416], ["O", 0.618, 0.3328, 0.8925], ["O", 0.9861, 0.7058, 0.8445], ["O", 0.5748, 0.7544, 0.8685], ["O", 0.6416, 0.5103, 0.9512], ["O", 0.9986, 0.8785, 0.9478], ["O", 0.3167, 0.5459, 0.6892], ["Hf", 0.1727, 0.2259, 0.6904], ["O", 0.4323, 0.3698, 0.5113], ["O", 0.7893, 0.7106, 0.5476], ["O", 0.9431, 0.5348, 0.5429], ["O", 0.2048, 0.137, 0.7481], ["Hf", 0.2437, 0.9569, 0.7382], ["O", 0.4794, 0.5398, 0.7615], ["O", 0.9885, 0.2164, 0.7934], ["Hf", 0.0461, 0.7587, 0.716], ["O", 0.6201, 0.2531, 0.7057], ["O", 0.4894, 0.6994, 0.9392], ["O", 0.4217, 0.402, 0.6131], ["Hf", 0.6977, 0.4541, 0.8385], ["O", 0.0902, 0.1232, 0.9672], ["Hf", 0.9801, 0.3382, 0.8439], ["Hf", 0.7724, 0.2385, 0.9151], ["Hf", 0.9994, 0.0456, 0.9166], ["Hf", 0.7719, 0.8509, 0.7044], ["O", 0.9182, 0.8449, 0.5027], ["Hf", 0.1347, 0.1221, 0.8121], ["Hf", 0.3547, 0.641, 0.7476], ["O", 0.4943, 0.9262, 0.5277], ["O", 0.1862, 0.3706, 0.9344], ["Hf", 0.5337, 0.2061, 0.8502], ["O", 0.892, 0.0916, 0.6079], ["O", 0.4334, 0.0593, 0.8628], ["O", 0.1436, 0.0843, 0.8798], ["O", 0.9112, 0.7738, 0.6706], ["O", 0.3978, 0.2908, 0.8858], ["O", 0.3657, 0.2134, 0.6728], ["O", 0.2037, 0.4091, 0.5258], ["Hf", 0.6814, 0.585, 0.5682], ["O", 0.7139, 0.6922, 0.6898], ["O", 0.0981, 0.7656, 0.7797], ["Hf", 0.1449, 0.5058, 0.6927], ["O", 0.8973, 0.8284, 0.75], ["O", 0.534, 0.5421, 0.8716], ["O", 0.3447, 0.5333, 0.9135], ["O", 0.3022, 0.7976, 0.7242], ["O", 0.6087, 0.6372, 0.5099], ["O", 0.59, 0.3373, 0.8096], ["O", 0.8132, 0.557, 0.6137], ["O", 0.7483, 0.6101, 0.8658], ["Hf", 0.1993, 0.6963, 0.6052], ["Hf", 0.6497, 0.6576, 0.917], ["O", 0.0879, 0.3579, 0.7239], ["O", 0.8834, 0.2833, 0.5194], ["O", 0.8038, 0.8314, 0.8399], ["O", 0.4913, 0.691, 0.7001], ["O", 0.2229, 0.6319, 0.8594], ["O", 0.6801, 0.1357, 0.8695], ["O", 0.0735, 0.32, 0.5851], ["O", 0.9832, 0.5935, 0.7264], ["O", 0.8518, 0.0058, 0.6906], ["Dy", 0.4531, 0.8069, 0.5715], ["Hf", 0.6791, 0.7351, 0.818], ["O", 0.0522, 0.7825, 0.5904], ["Hf", 0.2376, 0.2316, 0.9042], ["O", 0.5766, 0.9679, 0.9371], ["O", 0.9395, 0.2009, 0.8911], ["O", 0.1032, 0.9176, 0.7026], ["Hf", 0.6152, 0.5746, 0.7252], ["O", 0.3959, 0.7332, 0.81], ["O", 0.1997, 0.5664, 0.7595], ["O", 0.3187, 0.572, 0.5907]]}, "structure_after_r2scan": {"lattice_angstrom": [[11.81, 0.0, 0.0], [0.0, 11.81, 0.0], [0.0, 0.0, 30.716]], "sites_fractional": [["In", 0.9913, 0.9885, 0.4801], ["In", 0.2754, 0.2992, 0.48], ["In", 0.0455, 0.4894, 0.4906], ["In", 0.2335, 0.7482, 0.4864], ["In", 0.5182, 0.0342, 0.4822], ["In", 0.7411, 0.2472, 0.4794], ["In", 0.5124, 0.499, 0.4794], ["In", 0.7407, 0.7451, 0.4795], ["P", 0.1235, 0.3741, 0.4287], ["P", 0.3722, 0.137, 0.4364], ["P", 0.1322, 0.8803, 0.4334], ["P", 0.3697, 0.6268, 0.4382], ["P", 0.6329, 0.3787, 0.4297], ["P", 0.8674, 0.1173, 0.4326], ["P", 0.6255, 0.8849, 0.4345], ["P", 0.8807, 0.6171, 0.4368], ["In", 0.993, 0.2435, 0.3848], ["In", 0.2547, 0.0051, 0.3856], ["In", 0.9976, 0.748, 0.388], ["In", 0.252, 0.5056, 0.3844], ["In", 0.5014, 0.252, 0.385], ["In", 0.7489, 0.9959, 0.383], ["In", 0.4987, 0.752, 0.3877], ["In", 0.7592, 0.508, 0.3844], ["P", 0.125, 0.125, 0.3364], ["P", 0.375, 0.375, 0.3364], ["P", 0.125, 0.625, 0.3364], ["P", 0.375, 0.875, 0.3364], ["P", 0.625, 0.125, 0.3364], ["P", 0.875, 0.375, 0.3364], ["P", 0.625, 0.625, 0.3364], ["P", 0.875, 0.875, 0.3364], ["In", 0.0, 0.0, 0.2884], ["In", 0.25, 0.25, 0.2884], ["In", 0.0, 0.5, 0.2884], ["In", 0.25, 0.75, 0.2884], ["In", 0.5, 0.0, 0.2884], ["In", 0.75, 0.25, 0.2884], ["In", 0.5, 0.5, 0.2884], ["In", 0.75, 0.75, 0.2884], ["P", 0.125, 0.375, 0.2403], ["P", 0.375, 0.125, 0.2403], ["P", 0.125, 0.875, 0.2403], ["P", 0.375, 0.625, 0.2403], ["P", 0.625, 0.375, 0.2403], ["P", 0.875, 0.125, 0.2403], ["P", 0.625, 0.875, 0.2403], ["P", 0.875, 0.625, 0.2403], ["In", 0.0, 0.25, 0.1922], ["In", 0.25, 0.0, 0.1922], ["In", 0.0, 0.75, 0.1922], ["In", 0.25, 0.5, 0.1922], ["In", 0.5, 0.25, 0.1922], ["In", 0.75, 0.0, 0.1922], ["In", 0.5, 0.75, 0.1922], ["In", 0.75, 0.5, 0.1922], ["P", 0.125, 0.125, 0.1442], ["P", 0.375, 0.375, 0.1442], ["P", 0.125, 0.625, 0.1442], ["P", 0.375, 0.875, 0.1442], ["P", 0.625, 0.125, 0.1442], ["P", 0.875, 0.375, 0.1442], ["P", 0.625, 0.625, 0.1442], ["P", 0.875, 0.875, 0.1442], ["In", 0.9961, 0.9975, 0.0942], ["In", 0.2493, 0.2494, 0.0976], ["In", 0.9979, 0.5015, 0.0939], ["In", 0.2479, 0.7525, 0.0963], ["In", 0.5026, 0.9956, 0.0953], ["In", 0.7578, 0.2419, 0.0976], ["In", 0.5033, 0.5012, 0.0983], ["In", 0.7527, 0.7475, 0.0909], ["P", 0.1214, 0.3654, 0.0471], ["P", 0.3745, 0.1266, 0.0492], ["P", 0.1243, 0.8738, 0.0452], ["P", 0.3755, 0.6211, 0.0514], ["P", 0.6341, 0.3754, 0.0546], ["P", 0.8612, 0.1117, 0.0451], ["P", 0.62, 0.8752, 0.0405], ["P", 0.879, 0.6187, 0.0379], ["In", 0.9846, 0.2462, 0.0008], ["In", 0.2289, 0.0266, 1.0], ["In", 0.0439, 0.7219, 0.9929], ["In", 0.275, 0.4719, 0.0056], ["In", 0.5126, 0.2513, 0.0082], ["In", 0.7029, 0.0297, 0.9885], ["In", 0.457, 0.768, 0.0007], ["In", 0.759, 0.4612, 0.9969], ["O", 0.9757, 0.4606, 0.7964], ["Hf", 0.4202, 0.5762, 0.6409], ["O", 0.3492, 0.8961, 0.978], ["O", 0.1047, 0.5358, 0.5999], ["Hf", 0.0835, 0.5947, 0.8155], ["O", 0.2351, 0.9742, 0.8052], ["Hf", 0.9175, 0.7723, 0.9039], ["Hf", 0.474, 0.4227, 0.9179], ["Hf", 0.9442, 0.4429, 0.5977], ["O", 0.3417, 0.7447, 0.6365], ["O", 0.1636, 0.1014, 0.6346], ["O", 0.5373, 0.4726, 0.6747], ["O", 0.6002, 0.1763, 0.516], ["O", 0.3094, 0.1058, 0.9423], ["Hf", 0.3924, 0.6688, 0.8762], ["O", 0.1479, 0.2678, 0.8447], ["Hf", 0.4883, 0.3099, 0.6614], ["O", 0.0086, 0.6483, 0.93], ["O", 0.6403, 0.1892, 0.9661], ["Dy", 0.763, 0.1928, 0.6502], ["O", 0.1741, 0.5971, 0.977], ["O", 0.666, 0.8215, 0.7604], ["O", 0.0535, 0.4753, 0.8683], ["O", 0.5402, 0.1375, 0.788], ["Hf", 0.3313, 0.0859, 0.6261], ["O", 0.5691, 0.9197, 0.8227], ["Hf", 0.4066, 0.9719, 0.9237], ["Hf", 0.4256, 0.8568, 0.6812], ["Hf", 0.3885, 0.9072, 0.8234], ["O", 0.3534, 0.8424, 0.8846], ["O", 0.8468, 0.3259, 0.9656], ["Hf", 0.6697, 0.2444, 0.7632], ["Hf", 0.8435, 0.6009, 0.6719], ["O", 0.4201, 0.9417, 0.7575], ["Hf", 0.5851, 0.9823, 0.762], ["Hf", 0.5163, 0.2832, 0.5568], ["O", 0.0036, 0.005, 0.7851], ["O", 0.5909, 0.2403, 0.6183], ["O", 0.4145, 0.3788, 0.9775], ["O", 0.8281, 0.2512, 0.72], ["O", 0.3792, 0.1854, 0.5768], ["O", 0.5435, 0.6509, 0.6003], ["O", 0.9655, 0.473, 0.662], ["Hf", 0.9016, 0.4102, 0.7404], ["O", 0.616, 0.4251, 0.5521], ["O", 0.1885, 0.3684, 0.6549], ["Hf", 0.9513, 0.8491, 0.8088], ["O", 0.9529, 0.9268, 0.8694], ["O", 0.0374, 0.0782, 0.5337], ["O", 0.433, 0.9425, 0.6209], ["Hf", 0.2261, 0.414, 0.5895], ["O", 0.8128, 0.3693, 0.8702], ["Hf", 0.9542, 0.1951, 0.5653], ["Dy", 0.9984, 0.9898, 0.6453], ["O", 0.5917, 0.9267, 0.6956], ["O", 0.7405, 0.0804, 0.7648], ["Hf", 0.1567, 0.5354, 0.915], ["O", 0.2644, 0.7761, 0.5525], ["O", 0.7752, 0.3711, 0.7866], ["Dy", 0.6907, 0.9509, 0.8831], ["O", 0.8476, 0.3081, 0.6105], ["O", 0.7579, 0.7784, 0.928], ["O", 0.0911, 0.6577, 0.5064], ["Hf", 0.9047, 0.1035, 0.7422], ["O", 0.3188, 0.9925, 0.6858], ["O", 0.0066, 0.14, 0.6904], ["O", 0.7623, 0.4879, 0.7106], ["O", 0.6691, 0.5817, 0.7865], ["O", 0.8095, 0.0548, 0.9321], ["O", 0.1212, 0.6722, 0.67], ["Hf", 0.9526, 0.7165, 0.5403], ["O", 0.6078, 0.3298, 0.8923], ["O", 0.9742, 0.7037, 0.8455], ["O", 0.5642, 0.7527, 0.8696], ["O", 0.6338, 0.5069, 0.9501], ["O", 0.9928, 0.8775, 0.9478], ["O", 0.3021, 0.5443, 0.6888], ["Hf", 0.1551, 0.2223, 0.6899], ["O", 0.4236, 0.362, 0.5091], ["O", 0.7791, 0.7077, 0.5472], ["O", 0.9307, 0.531, 0.5405], ["O", 0.1897, 0.1338, 0.7473], ["Hf", 0.2307, 0.9535, 0.7379], ["O", 0.4645, 0.5327, 0.7591], ["O", 0.9739, 0.2147, 0.794], ["Hf", 0.03, 0.7541, 0.7162], ["O", 0.6027, 0.2511, 0.7054], ["O", 0.4803, 0.6942, 0.9398], ["O", 0.4067, 0.3985, 0.6121], ["Hf", 0.6837, 0.4519, 0.8374], ["O", 0.0841, 0.1235, 0.9656], ["Hf", 0.9728, 0.3347, 0.8451], ["Hf", 0.7627, 0.2368, 0.9141], ["Hf", 0.9906, 0.042, 0.9168], ["Hf", 0.7568, 0.8465, 0.7046], ["O", 0.9084, 0.8428, 0.5016], ["Hf", 0.1211, 0.1182, 0.8114], ["Hf", 0.3415, 0.6367, 0.7475], ["O", 0.4743, 0.9145, 0.5233], ["O", 0.1741, 0.3648, 0.9335], ["Hf", 0.5223, 0.2032, 0.8505], ["O", 0.8773, 0.0877, 0.6081], ["O", 0.4205, 0.0558, 0.8627], ["O", 0.1321, 0.0784, 0.8789], ["O", 0.8978, 0.7714, 0.6704], ["O", 0.3872, 0.2873, 0.8862], ["O", 0.3509, 0.2098, 0.6712], ["O", 0.1957, 0.4064, 0.5253], ["Hf", 0.6693, 0.5814, 0.5667], ["O", 0.6998, 0.6899, 0.6881], ["O", 0.0831, 0.7607, 0.7797], ["Hf", 0.1308, 0.5024, 0.6938], ["O", 0.8817, 0.8225, 0.7503], ["O", 0.5216, 0.5395, 0.8711], ["O", 0.3347, 0.5302, 0.9142], ["O", 0.2909, 0.7948, 0.7245], ["O", 0.6069, 0.6298, 0.5068], ["O", 0.5742, 0.3341, 0.8098], ["O", 0.8, 0.5529, 0.612], ["O", 0.7345, 0.6067, 0.8647], ["Hf", 0.1848, 0.6927, 0.6054], ["Hf", 0.6408, 0.6558, 0.9169], ["O", 0.0686, 0.354, 0.7233], ["O", 0.8709, 0.2752, 0.5209], ["O", 0.7894, 0.8277, 0.8378], ["O", 0.478, 0.6882, 0.6999], ["O", 0.2117, 0.6294, 0.8597], ["O", 0.6708, 0.1333, 0.8681], ["O", 0.0628, 0.3176, 0.5842], ["O", 0.9665, 0.5884, 0.7262], ["O", 0.8382, 0.0017, 0.6909], ["Dy", 0.4386, 0.8045, 0.5719], ["Hf", 0.6624, 0.7328, 0.8176], ["O", 0.0389, 0.7796, 0.5898], ["Hf", 0.2267, 0.2261, 0.904], ["O", 0.5691, 0.9646, 0.9361], ["O", 0.9312, 0.1992, 0.8913], ["O", 0.0895, 0.912, 0.7032], ["Hf", 0.6017, 0.5715, 0.7239], ["O", 0.3876, 0.7295, 0.81], ["O", 0.1858, 0.5625, 0.7601], ["O", 0.3055, 0.57, 0.5908]]}, "definitions": "The barrier for holes is the channel's valence edge less the insulator's, and that for electrons is the insulator's conduction edge less the channel's. By our own rule, the glass's valence edge passes over one filled level for every 20 anions, which in oxides usually puts it 0.2 to 0.7 eV under the highest, and with nitrogen can put it further. Its conduction edge passes over up to as many empty levels that are spread over fewer than ten atoms.", "run_times": ["r²SCAN and HSE06 on the channel's crystal in our DFT code (8 atoms): 28 s on 16 vCPUs (AMD EPYC).", "melt, quench and vibrations of the glass with PET-MAD, 6 runs (103 atoms): 875 to 1,876 s each on 4 vCPUs (AMD EPYC, Intel Xeon).", "r²SCAN relaxation of the glass in our DFT code, 6 runs (103 atoms): 170 to 494 s each on 16 vCPUs (AMD EPYC, Intel Xeon).", "levels of the glass in our DFT code, once with HSE06 and twice with dielectric-dependent PBE0, 6 runs (103 atoms): 437 to 1,045 s each on 16 vCPUs (AMD EPYC, Intel Xeon).", "melt and quench of the insulator on the channel with PET-MAD, 10 runs (230 atoms): 930 to 1,713 s each on 16 vCPUs (AMD EPYC, Intel Xeon).", "r²SCAN relaxation of the stack in our DFT code, 10 runs (230 atoms): 252 to 685 s each on 16 vCPUs (AMD EPYC, Intel Xeon)."]}